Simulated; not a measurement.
{"formula": "CaTaNbO6", "space_group": "P-31c", "property": "large polarons", "method": {"name": "r²SCAN, by Fröhlich's model and Feynman's solution of it, from the band masses, the Born charges and the vibrations at Γ", "program": "dft", "known_error": "In our tests on six simple semiconductors and halides, the electrons' coupling lay within 20% of the value that follows from measurements in five (listed by Devreese, arXiv:cond-mat/0004497) and was half of it in CuCl (whose measured phonon we took from memory), and holes, edges of d or f bands and compounds of Pb, Bi or Po weren't tested."}, "notes": ["Spin–orbit coupling is left out. Where an edge is made of the levels of Ta, other than s levels, it can change that carrier's mass severalfold, and the other values change with the mass.", "Masses are in electron masses, at the polar phonons' energy from each band edge, and α is the Fröhlich coupling. The model leaves out short-range forces, which can trap a carrier whatever its α.", "Here k is in the reciprocal vectors of the cell that is given.", "The remaining notes are on the crystal's structure and ground state.", "In a wide-gap oxide of Ti, V, Nb, Ta, Mo or W, the gap in r²SCAN is typically 0 to 15% below the measured edge of absorption, by our tests."], "caution": "Some of these results are doubtful; see the notes after them.", "structure": {"cell": {"a": 5.276, "c": 9.912}, "sites": [["Ca", "2b", 0, 0, 0], ["Ta", "2c", "1/3", "2/3", 0.25], ["Nb", "2d", "2/3", "1/3", 0.25], ["O", "12i", 0.0004, 0.3699, 0.1415]], "relaxed_in": "r²SCAN", "starting_structure": "a calculated one from the Alexandria database"}, "values": {"electron_frohlich_coupling": null, "electron_polaron_binding_meV": null, "electron_polaron_mass_m_e": null, "hole_frohlich_coupling": null, "hole_polaron_binding_meV": null, "hole_polaron_mass_m_e": null, "mean_longitudinal_polar_phonon_meV": null}, "ground_state": {"method": "r²SCAN", "program": "dft", "energy_above_hull_meV_per_atom": 47, "magnetic_order": "none"}, "notes_on_the_results": {"notes": ["A vibration at Γ is imaginary, at 68i cm⁻¹, so the crystal would distort. That vibration's kinetic energy is 57% Ta and 43% Nb.", "ε∞ is 4.17. What follows is for the undistorted crystal, and leaves out any vibration that stays imaginary with the long wave's own field. By the others, 1/ε∞ − 1/ε₀, as a mean over directions, is 0.196. The longitudinal polar modes that screen most lie between 43 and 91 meV. Of all this, only ε∞ counts as a value.", "Electrons, at M: the conductivity mass is 2.9, and α uses ⟨√m⟩² = 2.4. Summed over the polar modes, α is 4.11, and with a mean phonon of 78 meV the length √(ħ/2mω) is 4.5 Å. The polaron is bound by 339 meV, and its mass is 7.9. So heavy a carrier, with so short a length, may really be a small polaron, which this model doesn't describe. None of these numbers for the electrons counts as a value, since the crystal would distort, and since in r²SCAN another valley at Γ, or a flat stretch of the band, lies within 0.05 eV of their edge, and the model leaves that out.", "Holes, at a point near k = (0.38, 0, 0): the conductivity mass is 2.6, and α uses ⟨√m⟩² = 3.4. Summed over the polar modes, α is 4.73, and with a mean phonon of 79 meV the length √(ħ/2mω) is 3.8 Å. The polaron is bound by 400 meV, and its mass is 11. By direction and band, the masses run from about 1.9 to 8.1 or more, so one mass stands for them only roughly. So heavy a carrier, with so short a length, may really be a small polaron, which this model doesn't describe. Another valley at Γ, 0.07 eV further from the gap, is left out. None of these numbers for the holes counts as a value, since the crystal would distort."]}, "run_times": {"this_property": ["r²SCAN DFPT Γ-point phonons, permittivity and Born charges with their ground state (18 atoms, 48 k-points, further k-points of its own for the field's response): 19 s on 16 vCPUs (AMD EPYC).", "r²SCAN single point with band energies, 2 runs (18 atoms, 48 k-points): 9 s (bands at 98 k-points) and 11 s (bands at 203 k-points) on 16 vCPUs (AMD EPYC).", "r²SCAN single point with band energies, 2 runs (18 atoms, 48 k-points, bands at 3 k-points): 11 to 18 s each on 4 vCPUs (Intel Xeon).", "Together these used 12 vCPU-minutes."]}}